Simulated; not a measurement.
{"formula": "SrCaZr8(PO4)12", "space_group": "P-1", "property": "refractive index and optical absorption", "method": {"name": "r²SCAN by independent particles, moved to HSE06's gap, without excitons, local fields, phonons or spin–orbit coupling", "program": "dft", "known_error": "In our tests on 54 crystals with direct gaps over 1.2 eV, it missed the refractive index measured below the gap by 3% on average, while Abbe numbers were about a quarter too high, and absorption near the edge was often only half the measured."}, "notes": ["The onsets share the error of HSE06's gap. In our tests on 19 crystals other than halides to which it gave over 6 eV, HSE06 missed the measured gap, mostly an edge of absorption, by 0.65 eV on average, and was usually too narrow.", "Coordinates of k are in the reciprocal axes of the conventional cell.", "The remaining notes are on the crystal's structure and ground state.", "The gap in r²SCAN is typically 20 to 30% too narrow, by our tests."], "values": {"refractive_index_at_long_wavelengths": 1.66, "electronic_permittivity": 2.74, "refractive_index_at_589_nm": 1.68, "refractive_index_at_589_nm_by_polarisation": {"along c": 1.67, "along a": 1.67, "perpendicular to the ac plane": 1.68}, "birefringence_at_long_wavelengths": 0.011, "birefringence_at_589_nm": 0.011, "abbe_number": 49, "onset_of_direct_absorption_at_1_per_μm_eV": 6.35, "onset_above_band_gap_eV": 0.04, "onset_of_direct_absorption_at_10_per_μm_eV": 6.65, "direct_absorption_at_589_nm_per_μm": 0, "efficiency_of_an_ideal_solar_cell_0.5_μm_thick_by_direct_absorption_percent": 0.0}, "structure": {"cell": {"a": 8.791, "b": 9.22, "c": 15.225, "alpha": 105.99, "beta": 89.99, "gamma": 118.46}, "sites": [["Sr", "1a", 0, 0, 0], ["Ca", "1f", 0.5, 0, 0.5], ["Zr", "2i", 0.0367, 0.0743, 0.6796], ["Zr", "2i", 0.2243, 0.4496, 0.077], ["Zr", "2i", 0.2773, 0.5552, 0.4277], ["Zr", "2i", 0.4618, 0.9246, 0.8215], ["P", "2i", 0.1654, 0.7581, 0.6223], ["P", "2i", 0.2286, 0.7587, 0.9858], ["P", "2i", 0.2466, 0.7607, 0.2742], ["P", "2i", 0.2605, 0.2444, 0.2298], ["P", "2i", 0.272, 0.2426, 0.515], ["P", "2i", 0.3338, 0.242, 0.8794], ["O", "2i", 0.0119, 0.4115, 0.4041], ["O", "2i", 0.0493, 0.7377, 0.9562], ["O", "2i", 0.0874, 0.7856, 0.2733], ["O", "2i", 0.0964, 0.0872, 0.2395], ["O", "2i", 0.141, 0.9122, 0.6256], ["O", "2i", 0.1681, 0.2171, 0.5949], ["O", "2i", 0.1769, 0.09, 0.4267], ["O", "2i", 0.2021, 0.5898, 0.1996], ["O", "2i", 0.1987, 0.5938, 1.0059], ["O", "2i", 0.2223, 0.2648, 0.1362], ["O", "2i", 0.2235, 0.2634, 0.9557], ["O", "2i", 0.241, 0.215, 0.787], ["O", "2i", 0.2548, 0.7812, 0.7148], ["O", "2i", 0.2819, 0.7475, 0.5471], ["O", "2i", 0.2914, 0.7511, 0.3701], ["O", "2i", 0.3056, 0.4132, 0.5002], ["O", "2i", 0.3012, 0.4101, 0.3081], ["O", "2i", 0.3184, 0.9165, 0.0727], ["O", "2i", 0.336, 0.7824, 0.9071], ["O", "2i", 0.3545, 0.086, 0.8782], ["O", "2i", 0.4081, 0.9126, 0.2581], ["O", "2i", 0.4196, 0.2191, 0.2304], ["O", "2i", 0.4488, 0.253, 0.539], ["O", "2i", 0.4877, 0.592, 0.0984]], "relaxed_in": "r²SCAN", "starting_structure": "a calculated one from the Materials Project"}, "ground_state": {"method": "r²SCAN", "program": "dft", "energy_above_hull_meV_per_atom": 1, "magnetic_order": "none"}, "notes_on_the_results": {"notes": ["Every transition is moved up by 1.22 eV, which makes the least direct gap 6.30 eV, as in HSE06. That is also its band gap. The calculated cell is nearly 2 copies of a smaller one, whose bands it folds together, so the least direct gap here may be an indirect gap of that smaller cell.", "The transition across r²SCAN's least direct gap, at the zone-boundary point k = (0, 0.5, 0) in this cell's folded zone, is weak: its Kane energy 2|p|²/m is 0.02 eV, as a mean over polarisations. That is summed over the 2 transitions within about 0.03 eV of the lowest. The first transition at that point whose mean Kane energy is 1 eV or more lies 0.64 eV higher.", "The polarisations' onsets lie close together: their spread, from where one reaches 1 per μm to where all do, is 0.01 eV.", "Up to 13 eV, the mean ε₂, smoothed by 0.1 eV, has peaks of 4.2 at 7.4 eV, 1.7 at 8.8 eV and 2.9 at 12.5 eV."]}, "run_times": {"this_property": ["HSE06 single point with band energies (70 atoms, 4 k-points, bands at 6 k-points): 2.4 min on 32 vCPUs (Intel Xeon).", "r²SCAN single point with independent-particle optics (70 atoms, 18 k-points, 497 bands, k·p interpolation between the k-points): 2.5 min on 16 vCPUs (Intel Xeon).", "r²SCAN single point with independent-particle optics (70 atoms, 18 k-points, 1 k-point for the optics, 184 empty bands): 88 s on 16 vCPUs (Intel Xeon).", "Together these used 2.4 vCPU-hours."]}}